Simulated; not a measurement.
{"formula": "TeO2", "space_group": "C2/c", "property": "point defect", "of": {"defect": "interstitial H"}, "method": {"name": "r²SCAN+rVV10 supercell at one k-point, searched from several starting structures in PBEsol, corrected for its size, and set against HSE06's band edges", "program": "VASP 6.6.1, with our DFT code for the band edges and the permittivity, and pydefect 0.10.1 for the correction"}, "notes": ["Charges from +1 to −1 were calculated, in a supercell of 48 atoms whose images lie 9.5 Å apart. There, at one mean-value k-point, away from Γ, VASP relaxed twelve defect structures with PBEsol, and then, with r²SCAN+rVV10, the best at each charge that the defect held. A relaxation stops, often at its first step in the second functional, once it is predicted to gain under 4 meV more in the first or 8 meV in the second, and that gain is counted. One that runs out of steps may have up to 50 meV left. The size correction (after Kumagai and Oba) uses a static permittivity of 5 to 21 by axis.", "The remaining notes are on the crystal's structure and ground state.", "The gap in r²SCAN+rVV10 is typically 20 to 30% too narrow, by our tests."], "caution": "Some of these results are doubtful; see the notes after them.", "structure": {"cell": {"a": 7.236, "b": 4.925, "c": 5.256, "beta": 101}, "sites": [["Te", "4e", 0, 0.1785, 0.25], ["O", "8f", 0.1559, 0.0791, 0.6155]], "relaxed_in": "r²SCAN+rVV10", "starting_structure": "a calculated one from the Alexandria database"}, "values": {"host_band_gap_eV": 3.77, "stable_charges": [1, 0, -1], "transition_levels": [{"charges": "+1/0", "above_valence_band_eV": 2.63, "below_conduction_band_eV": 1.14, "kind": "electron localised at the defect"}, {"charges": "0/-1", "above_valence_band_eV": null, "below_conduction_band_eV": null}], "formation_energy_with_fermi_level_at_valence_band_top_eV": {"+1": -1.05, "0": 1.58, "-1": 4.55}, "formation_energy_with_fermi_level_in_mid_gap_eV": 0.83, "growth_for_these_energies": {"favours_the_defect": "most", "chemical_potentials_from_elements_at_0_K_eV": {"H": -0.77}, "in_equilibrium_with": ["elemental Te", "solid H₂O from the Materials Project"]}, "unpaired_electrons": {"+1": 0, "0": 1, "-1": 0}, "capture_of_a_carrier": {"charge_before": 0, "captures": "hole", "zero_phonon_line_eV": 2.63, "relaxation_energy_eV": 1.39, "mean_phonon_energy_meV": 44, "huang_rhys_factor": 31.8, "classical_barrier_to_nonradiative_capture_eV": 0.28, "emission_peak_if_radiative_eV": 1.24, "emission_width_at_300_K_eV": 0.7}}, "ground_state": {"method": "r²SCAN+rVV10", "program": "our DFT code", "energy_above_hull_meV_per_atom": 11, "magnetic_order": "none"}, "notes_on_the_results": {"notes": ["Aligned by the mean electrostatic potential, HSE06's valence-band top lies 0.49 eV below r²SCAN+rVV10's, and its conduction-band bottom 0.29 eV above r²SCAN+rVV10's, whose gap is 2.99 eV with the supercell's settings. These values leave out spin–orbit coupling, which narrows the ground state's gap by 0.05 eV. Unless it is said below, a deep level stays put while those edges move, so its depth changes by that edge's shift.", "At the level (+1/0) the electron is localised on a single Te (one with 4 O neighbours). Its energy is taken from the orbital that it fills, in the distorted cell with that orbital empty, since r²SCAN would spread it out, and moves with the conduction-band bottom from r²SCAN to HSE06. The level (0/−1) isn't settled, since if the localised electron comes out too deep, it comes out too near the conduction band. The crossing (+1/−1) doesn't depend on that, and lies 2.80 eV above the valence-band top.", "At a charge of +1, it has 1 O at 1.00 Å. At a charge of −1, it has 1 O at 0.98 Å, and one Te atom has moved 0.8 Å away from it. At a charge of 0 the defect has the localised electron. 53% of its orbital is on one Te, with 24% in all on three O nearby. The Te's 4 bonds to O, of 1.88 to 2.10 Å, lengthen by between 0.01 and 0.46 Å. The Te moves 0.34 Å relative to those neighbours. Another bond of 2.33 Å, between one O and one Te, shortens by 0.24 Å.", "From H₂ gas at 1000 K and 1 bar, whatever else that would form, H⁺ costs −1.11 eV with the Fermi level at the valence-band top.", "At a charge of 0 the defect can capture a hole from the valence-band top, which frees 2.63 eV. The atoms then move, by 5.2 amu^½ Å in mass-weighted distance, and give 1.39 eV to phonons, so the emission peaks at 1.24 eV. Of that relaxation, 0.29 eV is the correction for the cell's size, mostly for the ions' polarisation beyond it. The motion and its forces are only those within the cell. By the forces that set off that motion, the phonons' mean energy is 44 meV, and so the Huang–Rhys factor is 32. That makes the band 0.58 eV wide at half its height in the cold, and 0.70 eV at 300 K. The two states' parabolas cross 0.28 eV up, which is the classical barrier to capture without light. Any error in HSE06's gap passes into these energies. Stiff modes rule the phonons' mean energy, so the Huang–Rhys factor is a lower bound. In our tests in GaN, this method's emission peaks were 0.15 to 0.9 eV too low.", "In r²SCAN+rVV10 the lowest state at a charge of −1 came from the proton's own structure, and lies 0.04 eV below the best from the other starting structures. From +1 to that state the H stays bonded to O, and one Te–O bond lengthens from 1.99 to 2.87 Å.", "H is bonded at −1 as it is at +1, so it isn't a hydride there, and the two electrons are on the host. By this method an electron also traps itself in the perfect crystal, by 0.29 eV, so no more than the rest of its depth binds it to the defect.", "These numbers aren't settled, and are only for information. Counted from the valence-band top, the runs put the level (0/−1) at 2.97 eV.", "H₂ and O₂ are taken as no richer than at 1000 K and 1 bar, and all else is at 0 K. Steam and hydrogen's other gaseous compounds are counted only as solids at 0 K, so in a crystal that hydrogen reduces easily the true formation energy is higher. With the Fermi level less than 1.05 eV above the valence-band top its energy is below zero, so it would form until it had pushed the Fermi level back.", "The charge 0 is stable by only 0.17 eV, which is within this method's error, so it may not be stable at all. Only the nearest neighbours are listed, so longer bonds may be left out. HSE06 often makes so wide a gap too narrow, by a few tenths of an eV or, in the widest, by over 2 eV, so levels may lie further from one edge or both than is given, and one just inside the true gap may be missed. The edges' error also passes into the formation energies of charged states, and of those with a shallow or localised carrier.", "The remaining notes are on the crystal's structure and ground state.", "The crystal lies 11 meV per atom above another structure of this formula, a measured one (COD 1530871) in space group P4_32_12, whose strongest bonds, judged by their lengths, form a three-dimensional network."], "on_the_method": {"known_error": "This sort of defect wasn't checked systematically, but donors' levels deeper than 0.1 eV were 0.4 eV from measured ones on average, and anion vacancies' 0.6 eV; formation energies were 0.5 eV off for Schottky and Frenkel pairs, nearly all in halides, and a like calculation of neutral oxygen vacancies was 0.8 eV off."}}, "run_times": {"this_property": ["Our DFT code, r²SCAN single point, 2 runs (6 atoms): 4 s (128 k-points) and 5 s (400 k-points) on 4 vCPUs (AMD EPYC).", "Our DFT code, r²SCAN single point with band energies, 3 runs (6 atoms, 128 k-points): from 5 s (bands at 58 k-points) to 10 s (bands at 180 k-points) on 4 vCPUs (AMD EPYC), summing to 20 s.", "Our DFT code, HSE06 single point with band energies (6 atoms, 75 k-points, bands at 4 k-points): 20 s on 16 vCPUs (AMD EPYC).", "Our DFT code, r²SCAN single point with band energies (6 atoms, 192 k-points, bands at 4 k-points): 8 s on 4 vCPUs (AMD EPYC).", "Our DFT code, r²SCAN DFPT Γ-point phonons, permittivity and Born charges with their ground state (6 atoms, 128 k-points, further k-points of its own for the field's response): 16 s on 16 vCPUs (AMD EPYC).", "pydefect, finite-size charge corrections, 20 runs: 2 to 4 s each on 4 vCPUs (AMD EPYC), summing to 52 s.", "Its runs, timed or not, include those on the perfect crystal, and any on an element, but not those behind its hull of competing phases."]}}